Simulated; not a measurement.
{"formula": "TiRuP", "space_group": "P-62m", "property": "surface energy and work function", "of": {"face": "(1 1 -2 1)", "terminations": ["RuP, with Ti at 0.39 Å beneath it as cut", "2 P, with 2 Ti at 0.20 Å beneath it as cut"]}, "method": {"name": "r²SCAN on a slab", "program": "dft", "known_error": "In our r²SCAN tests, work functions were 0.2 eV too low on average and up to 0.7 (37 faces of 16 crystals), and five elements' mean surface energies within 21% of measurement; compounds' are untested."}, "notes": ["The surface stress is rough: in our test on one face of a metal, it went from 0.8 to 1.9 N/m with the mesh and the thickness.", "The cut breaks 17.4 Ti–Ru (2.76 to 2.91 Å), 13.5 Ti–P (2.60 to 2.62 Å), 9.7 Ru–P (2.37 to 2.41 Å), 7.7 Ti–Ti (3.24 Å) and 3.9 Ru–Ru (2.71 Å) bonds per nm², for the two new faces together.", "The slab's two sides differ, so its energy and stress are their means, and any pair of numbers is in the order of the terminations.", "The slab is bare and stoichiometric. A learned potential (PET-OMat) chose its cut and starting positions, from which r²SCAN relaxed it, with its middle held. A reconstruction may have been missed, and no other thickness was tried.", "The remaining notes are on the crystal's structure and ground state.", "A real form can lie above another if it is made at high pressure or temperature. DFT can also misrank two forms, as r²SCAN puts rutile above anatase, and hcp Co above bcc."], "caution": "The crystal's structure or ground state is in some doubt; see the notes after the results.", "structure": {"cell": {"a": 6.223, "c": 3.663}, "sites": [["Ti", "3f", 0.4173, 0, 0], ["Ru", "3g", 0.7489, 0, 0.5], ["P", "1a", 0, 0, 0], ["P", "2d", "1/3", "2/3", 0.5]], "relaxed_in": "r²SCAN", "starting_structure": "a calculated one from the Materials Project", "slab": {"atoms": 45, "thickness_A": 11.9, "surface_cell": {"a": 7.22, "b": 7.22, "gamma": 96.5}}}, "values": {"mean_surface_energy_J_per_m2": 1.74, "work_function_eV": [4.35, 4.23], "mean_tensile_surface_stress_averaged_over_directions_N_per_m": 1.9, "outer_atoms_move_out_from_slab_middle_A": [{"P": 0.09, "Ru": -0.37}, {"P": -0.03}]}, "ground_state": {"method": "r²SCAN", "program": "dft", "energy_above_hull_meV_per_atom": 12, "magnetic_order": "none"}, "notes_on_the_results": {"notes": ["The remaining notes are on the crystal's structure and ground state.", "The crystal lies 12 meV per atom above another structure of this formula, one built by analogy with a form of TiFeP, in space group Pnma."]}, "run_times": {"this_property": ["The learned potential PET-OMat, first guess at the structure, which DFT may not use (9 atoms): 7 s on 4 vCPUs (Intel Xeon).", "The learned potential PET-OMat, screening and relaxations of candidate slabs, 3 runs (at most 112 atoms): from 30 s (1 face) to 5.2 min (11 faces) on 16 vCPUs, summing to 6.7 min.", "r²SCAN relaxation in a fixed cell, 3 runs (cell with vacuum): from 25 s (27 atoms, 36 k-points, 6 steps) to 2.0 min (54 atoms, 25 k-points, 7 steps) on 16 vCPUs (AMD EPYC), summing to 3.7 min.", "r²SCAN single point, 4 runs: from 26 s (27 atoms, 81 k-points, cell with vacuum) to 89 s (54 atoms, 64 k-points, cell with vacuum) on 16 vCPUs (AMD EPYC), summing to 3.6 min.", "r²SCAN single point, 2 runs (9 atoms): 23 s (1,458 k-points) and 85 s (1,792 k-points) on 4 vCPUs (AMD EPYC).", "Together these used 3.8 vCPU-hours.", "These runs were for 3 cuts of its faces together."]}}